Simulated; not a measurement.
{"formula": "Li3TaO4", "space_group": "P2/c", "property": "lattice thermal conductivity", "of": {"temperature_K": 300}, "method": {"name": "the phonons' Boltzmann equation with three-phonon, four-phonon and isotope scattering, and wave-like tunnelling between branches, on forces from r²SCAN", "program": "The DFT code, phono3py 4.13 and FourPhonon 1.3, with our own scripts for the force constants", "known_error": "In our test of r²SCAN near 300 K on 7 crystals with such strongly damped phonons, it was typically a factor of 1.4 from the measured value, and mostly too low."}, "notes": ["The crystal is taken as perfectly ordered, and any mixing of its elements on one kind of site, as in a solid solution, would usually lower the conductivity, and greatly if their masses differ widely.", "The conductivity is a mean over directions, for the perfect lattice as it is at 0 K, whether or not that survives to this temperature.", "The force constants were fitted to the forces in 70 randomly displaced supercells, with Born charges found by perturbation theory with r²SCAN.", "The strongest bonds set the cubic forces' share, which says little of a loosely held atom.", "The carriers' medians are weighted by the heat that each mode carries, and that of the free path needn't be the product of the other two. These medians follow whichever modes still carry the heat, so more scattering can raise them.", "Branches are counted from the lowest at each wavevector.", "The phonons' mesh has 105 wavevectors, and a listed mode's share of the heat is that of all its equivalent wavevectors together. The modes nearest Γ also stand for the longer waves that the mesh misses, so their shares, and those of the lowest frequencies, depend on the mesh.", "Tunnelling between branches is in the conductivity, and is left out of the shares of the heat and of the medians.", "The grains' walls are taken to scatter every phonon. The values by axis within one grain have the bulk crystal's tunnelling.", "An element's sites are numbered in the order in which the structure lists them.", "Wavevectors q are in the reciprocal axes of the conventional cell.", "The values leave out spin–orbit coupling.", "The remaining notes are on the crystal's structure and ground state.", "In a wide-gap oxide of Ti, V, Nb, Ta, Mo or W, the gap in r²SCAN is typically 0 to 15% below the measured edge of absorption, by our tests."], "caution": "Some of these results are doubtful; see the notes after them.", "values": {"conductivity_W_per_m_K": 2.8, "conductivity_by_axis_W_per_m_K": {"a": 2.3, "b": 2.8, "c": 3.4}, "isotopically_pure_conductivity_W_per_m_K": 2.8, "conductivity_in_100_nm_grains_W_per_m_K": 2.1, "conductivity_by_axis_within_one_100_nm_grain_W_per_m_K": {"a": 1.9, "b": 2.0, "c": 2.3}, "frequency_below_which_heat_is_carried_in_100_nm_grains_cm-1": {"50%": 62, "90%": 209}, "percent_of_heat_by_the_lowest_three_branches_in_100_nm_grains": 63, "lattice_thermal_diffusivity_mm2_per_s": 0.85, "isochoric_heat_capacity_MJ_per_m3_K": 3.35, "heat_carriers": {"median_free_path_nm": 32, "median_speed_km_per_s": 3.5, "median_lifetime_ps": 8.5, "percent_of_heat_capacity_that_carries_half_the_heat": 0.23}, "frequency_below_which_heat_is_carried_cm-1": {"50%": 45, "90%": 104}, "percent_of_heat_by_frequency_cm-1": {"0 to 50": 59, "50 to 100": 31, "100 to 150": 3, "150 to 200": 1, "200 to 250": 1, "250 to 300": 1, "over 300": 5}, "percent_of_heat_by_branch": {"1": 23, "2": 36, "3": 15, "4": 7, "5": 6, "6": 1, "7 to 144": 11}, "modes_that_carry_the_most_heat": [{"branch": 1, "at": "q = (0, 0, 1/3)", "equivalent_wavevectors": 2, "frequency_cm-1": 35, "speed_km_per_s": 3.8, "lifetime_ps": 45, "percent_of_heat": 9.8}, {"branch": 2, "at": "q = (0, 0, 1/3)", "equivalent_wavevectors": 2, "frequency_cm-1": 35, "speed_km_per_s": 3.8, "lifetime_ps": 45, "percent_of_heat": 9.7}, {"branch": 2, "at": "q = (0, 1/7, 0)", "equivalent_wavevectors": 2, "frequency_cm-1": 32, "speed_km_per_s": 3.8, "lifetime_ps": 47, "percent_of_heat": 8.3}, {"branch": 2, "at": "q = (1/5, 0, 0)", "equivalent_wavevectors": 2, "frequency_cm-1": 40, "speed_km_per_s": 3.6, "lifetime_ps": 20, "percent_of_heat": 4.8}, {"branch": 3, "at": "q = (0, 1/7, 0)", "equivalent_wavevectors": 2, "frequency_cm-1": 45, "speed_km_per_s": 5.3, "lifetime_ps": 13, "percent_of_heat": 4.3}, {"branch": 2, "at": "q = (0, 1/7, 1/3)", "equivalent_wavevectors": 4, "frequency_cm-1": 39, "speed_km_per_s": 3.3, "lifetime_ps": 13, "percent_of_heat": 3.7}, {"branch": 2, "at": "q = (1/5, 1/7, 0)", "equivalent_wavevectors": 4, "frequency_cm-1": 50, "speed_km_per_s": 3.2, "lifetime_ps": 12, "percent_of_heat": 3.6}, {"branch": 1, "at": "q = (1/5, 1/7, 0)", "equivalent_wavevectors": 4, "frequency_cm-1": 47, "speed_km_per_s": 3.7, "lifetime_ps": 8.6, "percent_of_heat": 3.4}], "heat_capacity_weighted_anharmonic_linewidth_percent_of_frequency": 4.6, "cubic_forces_at_classical_thermal_displacements_percent_of_harmonic": 16, "four_phonon_percent_of_heat_carrying_phonons_scattering": 8, "tunnelling_percent_of_conductivity": 26}, "structure": {"cell": {"a": 6.007, "b": 5.983, "c": 12.771, "beta": 103.52}, "sites": [["Li", "2e", 0, 0.109, 0.25], ["Li", "2e", 0, 0.6668, 0.25], ["Li", "2f", 0.5, 0.6199, 0.25], ["Li", "4g", 0.1249, 0.1253, 0.5828], ["Li", "4g", 0.1739, 0.3767, 0.0915], ["Li", "4g", 0.3248, 0.125, 0.9245], ["Ta", "2f", 0.5, 0.0903, 0.25], ["Ta", "4g", 0.3008, 0.3773, 0.4164], ["O", "4g", 0.0928, 0.386, 0.9119], ["O", "4g", 0.0964, 0.1393, 0.4207], ["O", "4g", 0.2595, 0.1136, 0.7451], ["O", "4g", 0.2711, 0.3612, 0.2583], ["O", "4g", 0.4291, 0.3878, 0.5746], ["O", "4g", 0.4352, 0.1413, 0.0919]], "relaxed_in": "r²SCAN", "starting_structure": "a calculated one from the Materials Project"}, "ground_state": {"method": "r²SCAN", "program": "dft", "energy_above_hull_meV_per_atom": 0, "magnetic_order": "none"}, "notes_on_the_results": {"notes": ["The conductivity would be 7% higher without four-phonon scattering, and unchanged in the relaxation-time approximation.", "Our own correction for the longest sound waves, which phono3py's mesh samples poorly, gives 19% of the conductivity.", "Tunnelling isn't calculated again for the mean values without four-phonon scattering, with one isotope of each element and in grains, but is held at 0.73 W/(m K).", "By the fitted force constants, the lowest optical mode at Γ is 83 cm⁻¹, moving the atoms mostly along a, with 82% of its kinetic energy on Ta (57% on Ta1 and 25% on Ta2) and 14% on O; and the lowest mode of the waves that double the cell, at q = (0, 0, 1/2), is 50 cm⁻¹, with 72% of its kinetic energy on Ta (47% on Ta2 and 25% on Ta1) and 21% on O.", "At 300 K its phonons are strongly damped. Heat then also shifts their frequencies, which is left out, and can change the value by a third or more.", "A separate calculation of its harmonic spectrum, by frozen waves, found no imaginary mode at its own wavevectors."]}, "run_times": {"this_property": ["Drawing of randomly displaced supercells: 6 s on 4 vCPUs (AMD EPYC).", "r²SCAN single point, 74 runs: from 9 s (144 atoms, 2 k-points) to 58 s (240 atoms, 6 k-points) on 16 vCPUs (AMD EPYC), summing to 24 min.", "r²SCAN DFPT permittivity and Born charges with their ground state (48 atoms, 24 k-points, further k-points of its own for the field's response): 25 s on 16 vCPUs (AMD EPYC).", "phono3py and FourPhonon, phonon Boltzmann transport with three-phonon scattering and randomly sampled four-phonon processes, after a fit of force constants to given forces (48 atoms, 105 three-phonon q-points): 21 min on 16 vCPUs (Intel Xeon).", "Together these used 12 vCPU-hours."]}}